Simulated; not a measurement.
{"formula": "CsBe2TiF8", "space_group": "P-1", "property": "orbital make-up of the electronic states", "method": {"name": "r²SCAN+U (U = 1.4 eV on Ti), with Löwdin's projections of the states", "program": "our DFT code", "known_error": "In our tests on eleven compounds of Cr to Ni, VASP's U, which acts on other orbitals than our DFT code's, gave the d states 1 to 9 points more of the valence edge, in one made the lowest empty state another band's, and moved the d states' centre up by up to 0.4 eV and the anion's p down by up to 0.6 in the five where those were compared, while another choice of orbitals often changes a share by 10 to 60% of itself."}, "notes": ["Our DFT code projects the states on free atoms' orbitals, made orthogonal by Löwdin's method, and our own script averages over energy, so counts and shares are approximate.", "A shell's centre is the mean energy of the middle 80% of its filled states, over all its element's atoms, and its marks are the means around their 10% and 90% points. Its count includes its share of the bonds, so a formally empty shell has one too.", "What a shell has below the lowest energy that is counted, as in the 2s bands of N, O and F, is left out, so its count can be short.", "Energies are from the valence-band top, and states are counted down to −12 eV, or −17 for Cs 5p. A shell may have gaps between its marks, so its centre is a mean and needn't be a level. Weight in a distant band can pull a mark far out, and the centre too.", "The U lowers the filled states of the shell that it acts on and raises the empty ones, so these figures depend on its size.", "The shares of the highest filled and the lowest empty state are means over any states that are degenerate with them. Those within 0.3 eV can differ, since a flatter band nearby can outweigh that state.", "The rest of the states lies in shells that aren't named, such as most elements' outer s, or in no orbital, as between the atoms. Most metals' empty p shells aren't projected on, so their neighbours' counts and shares take in part of that weight.", "The empty d shell of Cs isn't projected on, so the other atoms' shares take in part of that weight.", "These states are calculated without spin–orbit coupling, which would split Cs 5p.", "The remaining notes are on the crystal's structure and ground state.", "In our tests on five chlorides and bromides, the gap in r²SCAN with a U was up to 1.5 eV too narrow. We have tested no fluoride, whose gap may be several eV too narrow.", "r²SCAN+U can choose the wrong magnetic order, or give one to a crystal that really has none.", "A U can give moments to a compound with one d electron that really has none, as it does the metal SrVO₃, and VO₂, whose ions really pair.", "With a U, an order of the d orbitals can distort a crystal far more than it really does."], "caution": "The crystal's structure or ground state is in some doubt; see the notes after the results.", "values": {"filled_shells": {"Cs 5p": {"electrons_per_atom": 5.9, "centre_eV": -7.12, "lower_mark_eV": -7.4, "upper_mark_eV": -5.9}, "Ti 3d": {"electrons_per_atom": 1.9, "centre_eV": -3.52, "lower_mark_eV": -7.7, "upper_mark_eV": 0.0}, "F 2p": {"electrons_per_atom": 5.6, "centre_eV": -5.43, "lower_mark_eV": -7.5, "upper_mark_eV": -3.7}}, "shares_within_0.3_eV_of_the_valence_band_top_percent": {"Ti 3d": 85, "F 2p": 13, "the rest": 2}, "shares_within_0.3_eV_of_the_conduction_band_bottom_percent": {"Ti 3d": 90, "F 2p": 8, "the rest": 2}, "shares_of_the_highest_filled_state_percent": {"Ti 3d": 85, "F 2p": 13, "the rest": 2}, "shares_of_the_lowest_empty_state_percent": {"Ti 3d": 90, "F 2p": 7, "the rest": 3}, "other_spins_edge_below_the_valence_band_top_eV": 3.44, "other_spins_edge_above_the_conduction_band_bottom_eV": 0.67, "top_and_bottom_have_opposite_spins": false}, "structure": {"cell": {"a": 4.896, "b": 4.942, "c": 9.049, "alpha": 74.5, "beta": 89.98, "gamma": 60.84}, "sites": [["Cs", "1a", 0, 0, 0], ["Be", "2i", 0.2313, 0.5301, 0.7035], ["Ti", "1f", 0.5, 0, 0.5], ["F", "2i", 0.1079, 0.1589, 0.3595], ["F", "2i", 0.2492, 0.2627, 0.636], ["F", "2i", 0.2946, 0.4177, 0.8757], ["F", "2i", 0.4784, 0.6277, 0.6328]], "relaxed_in": "r²SCAN+U (U = 1.4 eV on Ti)", "starting_structure": "a calculated one from the Alexandria database"}, "ground_state": {"method": "r²SCAN+U", "program": "our DFT code", "energy_above_hull_meV_per_atom": 11, "magnetic_order": "ferromagnetic", "kind_of_order_is_decided_in_this_method": false}, "notes_on_the_results": {"notes": ["The highest energy at which Cs 5p holds most of the states is −7.06 eV, with no empty range between that and the next filled states.", "The remaining notes are on the crystal's structure and ground state.", "The crystal's relaxation began in space group R-3 with 12 atoms in the primitive cell, and didn't keep that symmetry.", "The magnetic order is undecided, since the lowest states are too close to rank with confidence.", "The electrons with a U may settle in several states, and this is the lowest that a search found in this cell."]}, "run_times": {"this_property": ["Our DFT code, r²SCAN+U single point with density of states (12 atoms, 108 k-points, 1,274-point k-mesh for the density of states, spin-polarised): 1.9 min on 16 vCPUs (Intel Xeon)."]}}